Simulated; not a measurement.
{"formula": "KTm2Cu3Se5", "space_group": "Cmcm", "property": "effective masses", "method": {"name": "r²SCAN without spin–orbit coupling or phonons, as the bare bands' conductivity masses, averaged over each edge's carriers at 300 K", "program": "Our DFT code and BoltzTraP2 26.3.1", "known_error": "We have no test with 4f electrons in the core, and in our tests against HSE06 with spin–orbit coupling, r²SCAN's mean masses were 8% off for the electrons of 12 semiconductors and 13% off for the holes of nine, which were mostly too light."}, "notes": ["A carrier's mass is the harmonic mean over directions.", "The distance to the next band is the least at one k-point, among the states within 0.1 eV of the edge.", "Real 4f levels, which are left out, can lie within the gap, and then take the place of a band edge.", "Coordinates of k are in the reciprocal axes of the conventional cell.", "The remaining notes are on the crystal's structure and ground state.", "Tm is calculated as trivalent, with its 4f electrons held in the core, so their moment and levels are left out. Its PAW file is pslibrary's, regenerated with an added f projector that was set by agreement with VASP.", "Tm's empty 4f level may really lie below the conduction band, and narrow the gap.", "r²SCAN puts Cu's and Ag's filled d levels too high, so such a compound's gap is typically 0.6 to 1.1 eV too narrow, and can close."], "structure": {"cell": {"a": 4.061, "b": 14.281, "c": 16.764}, "sites": [["K", "4c", 0, 0.0619, 0.25], ["Tm", "8f", 0, 0.1926, 0.5935], ["Cu", "4c", 0, 0.3408, 0.25], ["Cu", "8f", 0, 0.4168, 0.5288], ["Se", "4c", 0, 0.7497, 0.25], ["Se", "8f", 0, 0.166, 0.0711], ["Se", "8f", 0, 0.4397, 0.1193]], "relaxed_in": "r²SCAN", "starting_structure": "a calculated one from the Materials Project"}, "values": {"electron_mass_mₑ": 0.5, "electron_masses_by_direction_mₑ": {"along a": 0.24, "along b": 0.94, "along c": 1.2}, "electron_density_of_states_mass_mₑ": 0.61, "effective_density_of_conduction_states_at_300_K_per_cm3": 1.2e+19, "conduction_bottom_at": "zone-boundary point k = (0, 1, 0)", "distance_to_the_next_conduction_band_eV": 0.03, "hole_mass_mₑ": 0.64, "hole_masses_by_direction_mₑ": {"along a": 0.29, "along c": 1.0, "along b": 3.4}, "hole_density_of_states_mass_mₑ": 0.89, "effective_density_of_valence_states_at_300_K_per_cm3": 2.1e+19, "valence_top_at": "Γ", "distance_to_the_next_valence_band_eV": 0.07}, "ground_state": {"method": "r²SCAN", "program": "our DFT code", "energy_above_hull_meV_per_atom": 6, "magnetic_order_without_4f_moments": "none"}, "run_times": {"this_property": ["Our DFT code, r²SCAN single point with band energies, 6 runs (22 atoms, 20 k-points): from 20 s (bands at 40 k-points) to 1.8 min (bands at 320 k-points) on 16 vCPUs, summing to 5.9 min.", "BoltzTraP2, band interpolation and Boltzmann transport (22 atoms, 10 bands, 452 irreducible k-points): 21 s on 4 vCPUs (Intel Xeon).", "Together these used 96 vCPU-minutes."]}}